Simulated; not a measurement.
{"formula": "In3SbSe6", "space_group": "P2_1/m", "property": "effective masses", "method": {"name": "r²SCAN+rVV10 without spin–orbit coupling or phonons, as the bare bands' conductivity masses, averaged over each edge's carriers at 300 K", "program": "The DFT code and BoltzTraP2 26.3.1", "known_error": "In our tests against HSE06 with spin–orbit coupling, r²SCAN's mean masses were 8% off for the electrons of 12 semiconductors and 13% off for the holes of nine, which were mostly too light."}, "notes": ["The layers lie in the bc plane.", "A carrier's mass is the harmonic mean over directions.", "The distance to the next band is the least at one k-point, among the states within 0.1 eV of the edge.", "Spin–orbit coupling on its heavy atoms can change the masses markedly.", "Coordinates of k are in the reciprocal axes of the conventional cell.", "The remaining notes are on the crystal's structure and ground state.", "Without spin–orbit coupling, a narrow gap in r²SCAN+rVV10 of a compound of Sb, Te, Hg or Tl can be too wide as well as too narrow."], "caution": "The crystal's structure or ground state is in some doubt; see the notes after the results.", "structure": {"cell": {"a": 11.58, "b": 3.947, "c": 12.878, "beta": 118.8}, "sites": [["In", "2e", 0.0666, 0.25, 0.3834], ["In", "2e", 0.2673, 0.25, 0.0463], ["In", "2e", 0.6424, 0.25, 0.6897], ["Sb", "2e", 0.2742, 0.25, 0.763], ["Se", "2e", 0.0497, 0.25, 0.7762], ["Se", "2e", 0.3163, 0.25, 0.4353], ["Se", "2e", 0.4863, 0.25, 0.2578], ["Se", "2e", 0.6419, 0.25, 0.0564], ["Se", "2e", 0.8538, 0.25, 0.9033], ["Se", "2e", 0.8538, 0.25, 0.4183]], "relaxed_in": "r²SCAN+rVV10", "starting_structure": "a calculated one from the Alexandria database"}, "values": {"electron_mass_mₑ": 0.62, "electron_masses_by_direction_mₑ": {"normal to the ab plane": 0.42, "along b": 0.51, "along a": 2.0}, "electron_mass_within_layers_mₑ": 0.51, "electron_density_of_states_mass_mₑ": 1.3, "effective_density_of_conduction_states_at_300_K_per_cm3": 3.8e+19, "conduction_bottom_at": "near k = (0, 0.46, 0.5)", "distance_to_the_next_conduction_band_eV": 0.0, "hole_mass_mₑ": 0.77, "hole_masses_by_direction_mₑ": {"along b": 0.49, "at 8° from the normal to the bc plane": 0.81, "at 8° from c": 1.7}, "hole_mass_within_layers_mₑ": 0.75, "hole_density_of_states_mass_mₑ": 2.2, "effective_density_of_valence_states_at_300_K_per_cm3": 8.4e+19, "valence_top_at": "near k = (0.1, 0.19, −0.13)", "distance_to_the_next_valence_band_eV": 0.08}, "ground_state": {"method": "r²SCAN+rVV10", "program": "dft", "energy_above_hull_meV_per_atom": 50, "magnetic_order": "none"}, "notes_on_the_results": {"notes": ["The remaining notes are on the crystal's structure and ground state.", "The crystal's relaxation moved far from the starting structure."]}, "run_times": {"this_property": ["r²SCAN+rVV10 single point with band energies, 7 runs (20 atoms, 48 k-points): from 16 s (bands at 2 k-points) to 66 s (bands at 320 k-points) on 16 vCPUs (AMD EPYC), summing to 5.7 min.", "BoltzTraP2, band interpolation and Boltzmann transport (20 atoms, 6 bands, 799 irreducible k-points): 28 s on 4 vCPUs (AMD EPYC).", "Together these used 93 vCPU-minutes."]}}